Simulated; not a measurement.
{"formula": "CrTe2", "space_group": "P-3m1", "property": "the elastic constants, and the bulk, shear and Young's moduli, in a hybrid", "method": {"name": "small strains in a hybrid, starting from the crystal as relaxed in HSEsol", "program": "dft", "run_in": "HSEsol", "in_general": "The crystal is strained slightly along each independent direction, in the hybrid that relaxed it and its own magnetic order. Each cell's atoms are relaxed on a coarse k-mesh, and r²SCAN's change of stress on a fine one corrects for that, except in a magnetic or correlated insulator, or where a strain nearly closes r²SCAN's gap. The moduli are Hill's means at 0 K. The DFT code relaxes the crystal and each strained cell's atoms, and gives the stresses. Our own scripts combine them and fit the constants.", "caveats": ["Those differ slightly, which adds to the error of any difference between the runs, and can by itself fail a check."]}, "values": {"bulk_modulus_in_GPa": 43, "shear_modulus_in_GPa": 15, "Young's_modulus_in_GPa": 41}, "structure": {"cell": {"a": 3.839, "c": 5.905}, "sites": [["Cr", "1a", 0, 0, 0], ["Te", "2d", "1/3", "2/3", 0.257]], "relaxed_in": "HSEsol", "starting_structure": "a calculated one from the Materials Project"}, "notes_on_the_results": {"notes": ["The DFT code strained the relaxed crystal in HSEsol. Its largest moment is 3.20 μB. Its stresses are corrected for a coarse k-mesh by runs of r²SCAN. r²SCAN has next to no gap there, so a second coarse mesh checks that correction.", "Elastic constants in GPa (atoms relaxed under strains of about 2%, x along a and y in the plane of a and b): C₁₁ = 72.5, C₁₂ = 31.3, C₁₃ = 33.5, C₃₃ = 51.5, C₄₄ = 16.5, C₁₄ = −9.7.", "A polycrystal, by Hill's mean: bulk modulus 43.1 GPa, shear modulus 15.1 GPa, Young's modulus 40.6 GPa, Poisson's ratio 0.34.", "With 144 k-points on the coarse mesh in place of 72, the bulk and shear moduli are 43.0 and 16.0 GPa, and single strains' stiffnesses move by up to 18%.", "Held at HSEsol's lattice and not its own, and with its atoms relaxed, r²SCAN gives a bulk modulus of 50.1 GPa and a shear modulus of 18.2 GPa."], "on_the_method": {"caveats": ["The DFT code strained the relaxed crystal in HSEsol. Its largest moment is 3.20 μB. Its stresses are corrected for a coarse k-mesh by runs of r²SCAN.", "With 144 k-points on the coarse mesh in place of 72, the bulk and shear moduli are 43.0 and 16.0 GPa, and single strains' stiffnesses move by up to 18%."]}}, "run_times": {"this_calculation": ["r²SCAN relaxation in a fixed cell for the elastic constants, 5 runs (6 atoms, 1,944 k-points, spin-polarised): from 70 s (3 steps) to 2.8 min (4 steps) on 16 vCPUs, summing to 9.7 min.", "HSEsol relaxation in a fixed cell for the elastic constants, 5 runs (6 atoms, 72 k-points, spin-polarised): from 2.0 min (3 steps) to 6.0 min (4 steps) on 16 vCPUs, summing to 18 min.", "r²SCAN single point for the elastic constants, 9 runs (6 atoms, spin-polarised): from 13 s (72 k-points) to 30 s (144 k-points) on 4 vCPUs (Intel Xeon), summing to 3.7 min.", "r²SCAN single point for the elastic constants, 5 runs (6 atoms, 1,944 k-points, spin-polarised): 14 to 58 s each on 16 vCPUs, summing to 3.2 min.", "HSEsol single point for the elastic constants, 4 runs (6 atoms, 144 k-points, spin-polarised): 2.3 to 4.3 min each on 16 vCPUs, summing to 12 min.", "Together these used 12 vCPU-hours."]}}